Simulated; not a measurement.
{"formula": "Ca4PtAu", "space_group": "C2/c", "property": "optical response and colour of a metal", "method": {"name": "r²SCAN", "program": "dft", "known_error": "In our tests on 21 metals, its reflectance near 633 nm missed the measured one by 4 percentage points in the median, but by 19 to 28 in copper, TiN and AuAl₂, and in an earlier test by 38 in VN."}, "notes": ["The spectrum is that of independent particles, without local fields or spin–orbit coupling. The free electrons' damping isn't calculated, but taken as 0.1 eV. The transitions between bands are smeared by 0.1 eV, and their lifetimes, which would smooth peaks and dips, are left out.", "A reflectance is a flat surface's at normal incidence, and the colour is that of its mirror reflection in daylight. They and ε are means over polarisations. The film is free-standing and has that mean ε, and the sunlight is AM1.5G. The sphere is far smaller than the wavelength, and a value for a range is a mean over photon energy.", "The lowest plasmon is taken as the first energy at which ε₁ rises through zero with an ε₂ under 2, or under 5 if that zero is sharp. The strongest peak of energy loss can lie far higher. Over 8 eV ε₁ often grazes zero, so the plasmon can be many eV wide, and another zero could have counted. Its energy hasn't been tested against measurement."], "structure": {"cell": {"a": 9.357, "b": 13.483, "c": 6.689, "beta": 124.38}, "sites": [["Ca", "8f", 0.1214, 0.1754, 0.0903], ["Ca", "8f", 0.2026, 0.4415, 0.2667], ["Pt", "4e", 0, 0.0043, 0.25], ["Au", "4e", 0, 0.6357, 0.25]], "relaxed_in": "r²SCAN", "starting_structure": "a calculated one from the Alexandria database"}, "values": {"unscreened_plasma_energy_of_free_electrons_eV": 2.99, "least_unscreened_plasma_energy_over_polarisations_eV": 2.53, "polarisation_of_plasmon_and_onset": "in the direction in which the crystal conducts best", "lowest_plasmon_eV": 9.24, "interband_onset_eV": null, "reflectance_percent": {"450 nm": 59, "550 nm": 67, "633 nm": 68, "650 nm": 68}, "permittivity_at_633_nm": {"ε1": -9.7, "ε2": 9.5}, "interband_ε2": {"0.5 eV": 67, "0.75 eV": 51, "1 eV": 35, "1.25 eV": 23, "1.5 eV": 17, "2 eV": 8.8, "3 eV": 2.5, "5 eV": 4.1}, "plasmonic_quality_−ε1/ε2_at_633_nm": 1.0, "colour_CIELAB": {"L*": 85, "a*": -3, "b*": 7, "C*": 8}, "sunlight_absorbed_by_an_opaque_piece_percent": 34, "daylight_through_a_10_nm_film_percent": 47, "width_of_hyperbolic_range_eV": 0.0, "absorption_of_a_small_sphere_in_water_um2_per_um3": {"400 to 700 nm": 51, "700 to 1350 nm": 5.8}, "mean_interband_ε2_from_800_to_2500_nm": 36}, "ground_state": {"method": "r²SCAN", "program": "dft", "energy_above_hull_meV_per_atom": 32, "magnetic_order": "none"}, "notes_on_the_results": {"notes": ["The free electrons' plasma energy is 2.99 eV (3.6 nearly perpendicular to the ab plane, 2.8 at 6° from a and 2.5 along b). The plasmon is given for light polarised in the direction in which the crystal conducts best. That polarisation's ε₁ first rises through zero at 3.50 eV, but with an ε₂ of 2.9 that is too damped to count as a plasmon. With such a loss a zero counts only if its width is under a fifth of its energy, and this one's width is 1.15 eV. The lowest zero that is sharp, or has little loss, is the plasmon at 9.24 eV.", "Up to 8 eV, the mean ε₂ of the transitions between bands has a local peak of 4.4 at 5.5 eV. For light polarised in the direction in which the crystal conducts best, the ε₂ of the transitions between bands is already over 1 at 0.3 eV, the lowest energy that is looked at, so no onset is given. A clear window, in which it stays under 1 just above the plasmon, is looked for only where the plasmon lies under 5 eV.", "At 633 nm, by axis, ε is −11 + 11i along b, −11 + 7.8i at 26° from c and −7.5 + 10i at 61° from a. Depending on the polarisation, the reflectance runs from 62 to 73%, a contrast of 11 points.", "Between 0.5 and 5 eV, a small sphere of it in water absorbs with its most prominent peak at 2.82 eV, where its cross-section for each volume is 103 μm² per μm³ and ε is −3.2 + 2.7i for the polarisation that absorbs most. The sphere's plasmon needs ε₁ near −3.5 and a small ε₂.", "From 3.12 eV to 3.94 eV, ε₁ is negative for one polarisation and positive for another, and that is the widest of several such stretches. But to count as hyperbolic it has to be larger in size than ε₂ in both, and no such range is 0.05 eV wide. Within that stretch it comes nearest at 3.52 eV, where ε is −0.89 + 2.7i at 5° from c and 1.0 + 2.9i nearly perpendicular to the bc plane."]}, "run_times": {"this_property": ["r²SCAN single point with independent-particle optics (12 atoms, 168 k-points, 84-point k-mesh for the optics, 225 bands, k·p interpolation between the k-points): 69 s on 16 vCPUs (AMD EPYC)."]}}